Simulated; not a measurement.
{"formula": "Fe2GeI8", "space_group": "C2/m", "property": "orbital make-up of the electronic states", "method": {"name": "r²SCAN+U+rVV10 (U = 2.5 eV on Fe), with Löwdin's projections of the states", "program": "our DFT code", "known_error": "In our tests on eleven compounds of Cr to Ni, VASP's U, which acts on other orbitals than our DFT code's, gave the d states 1 to 9 points more of the valence edge, in one made the lowest empty state another band's, and moved the d states' centre up by up to 0.4 eV and the anion's p down by up to 0.6 in the five where those were compared, while another choice of orbitals often changes a share by 10 to 60% of itself."}, "notes": ["Our DFT code projects the states on free atoms' orbitals, made orthogonal by Löwdin's method, and our own script averages over energy, so counts and shares are approximate.", "A shell's centre is the mean energy of the middle 80% of its filled states, over all its element's atoms, and its marks are the means around their 10% and 90% points. Its count includes its share of the bonds, so a formally empty shell has one too.", "Energies are from the valence-band top, and states are counted down to −12 eV, or −17 for Ge 4s, Ge 4p and I 5p. A shell may have gaps between its marks, so its centre is a mean and needn't be a level. Weight in a distant band can pull a mark far out, and the centre too.", "The U lowers the filled states of the shell that it acts on and raises the empty ones, so these figures depend on its size.", "The shares of the highest filled and the lowest empty state are means over any states that are degenerate with them. Those within 0.3 eV can differ, since a flatter band nearby can outweigh that state.", "The rest of the states lies in shells that aren't named, such as most elements' outer s, or in no orbital, as between the atoms. Most metals' empty p shells aren't projected on, so their neighbours' counts and shares take in part of that weight.", "These states are calculated without spin–orbit coupling, which would split I 5p.", "The remaining notes are on the crystal's structure and ground state.", "In our tests on five chlorides and bromides, the gap in r²SCAN with a U was up to 1.5 eV too narrow.", "r²SCAN+U+rVV10 can choose the wrong magnetic order, or give one to a crystal that really has none."], "caution": "The crystal's structure or ground state is in some doubt; see the notes after the results.", "values": {"filled_shells": {"Fe 3d": {"electrons_per_atom": 6.1, "centre_eV": -5.66, "lower_mark_eV": -6.4, "upper_mark_eV": -1.5}, "Ge 4s": {"electrons_per_atom": 2.0, "centre_eV": -6.48, "lower_mark_eV": -9.5, "upper_mark_eV": -0.3}, "Ge 4p": {"electrons_per_atom": 1.9, "centre_eV": null, "lower_mark_eV": null, "upper_mark_eV": -1.6}, "I 5p": {"electrons_per_atom": 5.3, "centre_eV": -1.76, "lower_mark_eV": -3.6, "upper_mark_eV": -0.5}}, "shares_within_0.3_eV_of_the_valence_band_top_percent": {"I 5p": 80, "Ge 4s": 13, "Fe 3d": 6, "the rest": 1}, "shares_within_0.3_eV_of_the_conduction_band_bottom_percent": {"Fe 3d": 67, "I 5p": 28, "Ge 4p": 1, "the rest": 3}, "shares_of_the_highest_filled_state_percent": {"I 5p": 79, "Ge 4s": 16, "Fe 3d": 4, "the rest": 1}, "shares_of_the_lowest_empty_state_percent": {"Fe 3d": 71, "I 5p": 17, "Ge 4p": 6, "the rest": 6}}, "structure": {"cell": {"a": 14.586, "b": 8.528, "c": 6.899, "beta": 93.24}, "sites": [["Fe", "4i", 0.1747, 0, 0.6228], ["Ge", "2a", 0, 0, 0], ["I", "4i", 0.1754, 0, 0.2503], ["I", "4i", 0.3399, 0, 0.7443], ["I", "8j", 0.086, 0.2382, 0.7513]], "relaxed_in": "r²SCAN+U+rVV10 (U = 2.5 eV on Fe)", "starting_structure": "a calculated one from the Alexandria database"}, "ground_state": {"method": "r²SCAN+U+rVV10", "program": "our DFT code", "energy_above_hull_meV_per_atom": 129, "magnetic_order": "antiferromagnetic"}, "notes_on_the_results": {"notes": ["Part of Ge 4p lies far down, among the s bands, which pull its lower mark down to −11.6 eV, and can pull its centre too, which comes out at −3.78 eV, so neither is given as a value.", "The remaining notes are on the crystal's structure and ground state.", "The crystal's relaxation moved far from the starting structure."]}, "run_times": {"this_property": ["Our DFT code, r²SCAN+U+rVV10 single point with density of states (22 atoms, 36 k-points, 224-point k-mesh for the density of states, spin-polarised): 3.8 min on 16 vCPUs (Intel Xeon)."]}}